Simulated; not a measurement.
{"step": "BH2* → BH* + H*", "face": "W(110)", "about": "Part of a network of reactions for the thermal atomic layer deposition of W on itself. The slab was cut from the crystal at rev-vdW-DF2's lattice (a = 3.172 Å), and is 6.7 Å thick, with its lowest 50% of atoms held. In rev-vdW-DF2's tests of this slab with Cl, CO and an adatom, a finer k-mesh than the energies' moved an energy of adsorption by up to 0.04 eV (2.1%), a wider cell (where the site was the same) by 0.010 eV (0.5%), and more held layers by 0.02 eV (0.8%), where the percentages are of those energies' mean size.", "method": "Plane-wave PAW DFT in our DFT code. rev-vdW-DF2 made the structures and vibrations, from starts that learned potentials proposed, and r²SCAN+rVV10, optB88-vdW and RPBE are single points on those structures. optB88-vdW is close kin to rev-vdW-DF2, so their agreement shows little, and RPBE has no dispersion, so it binds large fragments too weakly. A star marks what is adsorbed. Each fragment is alone in its cell on a clean face, where a film that grows is crowded and rough. Energies are electronic, with no zero-point energy unless they say so. The slab is W64, with its lowest 32 atoms held, in a cell of 1.14 nm² by 22.5 Å, with a dipole correction. Its k-mesh is 3×3 for structures and 3×3 for energies, which are extrapolated from a Gaussian smearing of 0.2 eV. Each energy had a search for lower electronic states. rev-vdW-DF2's also tested for a magnet, and the other methods have spin only where it found one. Wavenumbers are with the slab held still, so by the reduced mass the stretch of a bond to one of its atoms is too low, by up to about half where that atom is much the lighter. Reactants and products are each at their lowest found, and apart, from runs that aren't among those timed here. Atoms count as bonded within 1.22 times the sum of their covalent radii plus 0.1 Å, and hollows of different stacking aren't told apart.", "search": "The learned potential PET-MAD began 18 scans and 40 guesses with the bonds half made, and refined the lowest, which it also tried at 24 other places. Another learned potential climbed from 32 copies of the lowest tops. DFT tried 1 of the lowest paths, and a lower one may exist. Moves between sites and conformers are taken to be faster than the step. One calculator jumped between all these structures, which is the likely cause of any warning on its trajectory's energy.", "known_errors": ["Against 15 barriers of small molecules on Ru, Rh, Ir and NiAl, derived from measurements (three are those of functionals that match molecular beams, one of them RPBE), the mean absolute error was 0.41 eV (46% of the mean size) in rev-vdW-DF2, 0.50 (55%) in r²SCAN+rVV10, 0.35 (39%) in optB88-vdW and 0.16 (18%) in RPBE. On average rev-vdW-DF2 put the 7 from the gas 0.56 eV (77%) too low, the 5 splittings on the surface 0.29 eV (31%) too low and the 3 recombinations 0.28 eV (22%) too high. In rev-vdW-DF2, 29 differences between them of over 0.2 eV (0.87 on average) were 58% off, and 86% had the right sign. So rev-vdW-DF2 missed our pass mark (0.2 eV and 25%, with differences under 50% off and 85% right in sign). RPBE met it. Trends between faces are barely tested. No measured case had a halogen, a precursor or a large ligand, or was on Mo or a silicide.", "A random 162 steps were searched again on PET-MAD alone, about three times as hard and from another seed. In rev-vdW-DF2 its top was over 0.1 eV lower (about 14% of a typical barrier) in 24, and that much higher in 11. Only 10 of the lower ones were converged saddles that lead to the products, and those were at most 0.5 eV lower.", "As a test of the program alone, VASP made r²SCAN+rVV10 single points on the same structures for 1099 steps of smaller fragments without spin. Its barriers differed from our DFT code's by a mean 0.004 eV (0.6% of their mean size), and by at most 0.03."], "outcome": "The top is a saddle that was converged on DFT's forces, with a negative curvature along its mode. DFT relaxations from its two sides gave the structures before and after it. Those could stop at 0.05 eV/Å, so either may be a shelf and no true minimum.", "top_above_the_reactants_eV": {"rev-vdW-DF2": 0.37, "r²SCAN+rVV10": 0.37, "optB88-vdW": 0.38, "RPBE": 0.34, "range": "0.04 eV, 11% of their mean size (0.01 eV without RPBE)"}, "reaction_energy_eV": {"rev-vdW-DF2": -0.02, "r²SCAN+rVV10": -0.06, "optB88-vdW": -0.02, "RPBE": -0.06, "range": "0.04 eV, of values near zero (0.04 eV without RPBE)", "signs": "too near zero to tell"}, "rates": {"about": "By transition-state theory, at kT/h over the highest in free energy of the top and the two sides, with no tunnelling, diffusion or count of equivalent paths. Where two fragments meet, a constant is per site, and is to be multiplied by both coverages. The adsorbate's atoms vibrate harmonically on a rigid slab, with imaginary modes and those under 50 cm⁻¹ raised to that, which understates the entropy of what is loosely bound.", "°C": [200, 300, 400], "forward": {"rev-vdW-DF2_zero_point_change_to_the_top_eV": -0.07, "rev-vdW-DF2_prefactor_over_the_top_at_300_°C_per_s": "7.6e+12", "log10_rate_constant_per_s": {"rev-vdW-DF2": [9.6, 10.2, 10.6], "r²SCAN+rVV10": [9.6, 10.2, 10.6], "optB88-vdW": [9.5, 10.1, 10.5], "RPBE": [9.9, 10.5, 10.9], "range": [0.4, 0.4, 0.4], "range_without_RPBE": [0.1, 0.1, 0.1]}}, "backward": {"rev-vdW-DF2_zero_point_change_to_the_top_eV": -0.02, "rev-vdW-DF2_prefactor_over_the_top_at_300_°C_per_s": "7.9e+12", "log10_rate_constant_per_s": {"rev-vdW-DF2": [8.9, 9.6, 10.1], "r²SCAN+rVV10": [8.4, 9.2, 9.8], "optB88-vdW": [8.7, 9.5, 10.0], "RPBE": [8.8, 9.5, 10.1], "range": [0.5, 0.4, 0.3], "range_without_RPBE": [0.5, 0.4, 0.3]}}}, "in_rev-vdW-DF2": {"apart": {"BH2*": "B to 4 W; H to 1 W (×2)", "BH*": "B to 4 W", "H*": "H to 3 W"}, "along_the_path": {"before": {"eV_against_the_top_on_the_structures_mesh": -0.38, "parting_B1–H2_Å": 1.25, "bonded": "B to 4 W; H to 1 W (×2)"}, "top": {"eV_against_the_top_on_the_structures_mesh": 0.0, "parting_B1–H2_Å": 1.79, "bonded": "B to 4 W; H to 2 W"}, "after": {"eV_against_the_top_on_the_structures_mesh": -0.23, "parting_B1–H2_Å": 2.49, "bonded": "B to 4 W; H to 3 W"}}, "at_the_top": {"bonds_to_the_slab_Å": {"B1–W(s)": [2.21, 2.21, 2.55, 2.71], "H2–W(s)": [1.88, 2.05]}, "own_bonds_Å": {"B1–H3": 1.21}, "bader_charge_e": -0.83, "bader_charges_e": {"B1": 0.06, "H2": -0.34, "H3": -0.55}, "work_function_eV": {"clean": 5.02, "with_it": 5.08}, "d_band_centre_of_the_bonded_atoms_when_clean_eV": 0.0, "largest_move_of_a_slab_atom_Å": 0.08, "wavenumbers_cm-1": "684i 220 398 445 522 654 827 1434 2517", "structure_Å": "B1 0.00 0.00 1.48; H2 -0.35 1.75 1.36; H3 -0.11 -0.14 2.67; W(s) -1.02 -1.30 0.01; W(s) -1.88 1.33 0.06; W(s) 1.73 -1.22 0.06; W(s) 0.90 1.38 0.02"}}, "run_times": ["a search for a fragment's poses with the learned potential PET-MAD (67 atoms): 92 s on 16 vCPUs (Intel Xeon).", "a search for a step's saddles with the learned potential PET-MAD (67 atoms): 650 s on 16 vCPUs (Intel Xeon).", "rev-vdW-DF2 search for a saddle and its ends in our DFT code, with the learned potential PET-MAD choosing the steps (67 atoms): 956 s on 16 vCPUs (Intel Xeon).", "rev-vdW-DF2 relaxation of a slab in our DFT code (64 atoms): 78 s on 16 vCPUs (Intel Xeon).", "rev-vdW-DF2 single point on a slab in our DFT code, with a search for lower electronic states, 3 runs (64 to 67 atoms): 35 to 337 s each on 16 vCPUs (AMD EPYC).", "r²SCAN+rVV10 single point on a slab in our DFT code, with a search for lower electronic states, 2 runs (64 to 67 atoms): 121 to 196 s each on 16 vCPUs (AMD EPYC, Intel Xeon).", "optB88-vdW single point on a slab in our DFT code, with a search for lower electronic states, 2 runs (64 to 67 atoms): 56 to 75 s each on 16 vCPUs (AMD EPYC, Intel Xeon).", "RPBE single point on a slab in our DFT code, with a search for lower electronic states, 2 runs (64 to 67 atoms): 36 to 73 s each on 16 vCPUs (AMD EPYC, Intel Xeon).", "searches for saddles and their ends with a learned potential, and not DFT (67 atoms): 12 s on one shared H100.", "rev-vdW-DF2 force constants of an adsorbate by finite differences in our DFT code (67 atoms): 1,815 s on 16 vCPUs (Intel Xeon)."]}